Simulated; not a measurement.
{"material": "amorphous SiO₂/largely crystalline HfO₂ with an oxide layer of 75% Th and 25% Sr", "family": "dipole layers between amorphous silica and largely crystalline hafnia", "design": {"dopant": "Sr", "codopant": "Th", "share": 75}, "added_cations_1e14_per_cm2": {"Sr": 1.81, "Th": 5.44}, "method": "Learned potentials made this structure. NEP89 quenched the two films, and PET-MAD relaxed them, and then, with every mass set to 25 u, melted the middle of the stack at 5000 K, held it at 3200 K for 4.5 ps, cooled it to 1400 K in 9 ps and then to 100 K, and relaxed it. r²SCAN at 500 eV (PAW, Γ point, dipole correction) then relaxed it for up to 12 steps, towards 0.12 eV/Å. Atoms tagged 0 stayed where the potentials put them, and those tagged 2 moved as one body. The undoped stacks' and crystalline oxides' values were calculated beforehand in the DFT code, with the same PAW files. A threshold shift is the vacuum step of a blank, which is the same stack with a layer of HfO₂, less this stack's.", "check_against_measurements": "This method missed its check: for six elements, differences between mean shifts were 0.32 V off, where 0.25 was allowed and predicting no change gives 0.44. That supports a large change's direction, and not its size. The other quantities are unchecked. Measured with Sr alone, in other stacks: the most negative of five caps of unknown dose (Kirsch et al., Applied Physics Letters, 2008), whose shifts were 0.25 to 0.6 V in size (Sivasubramani et al., VLSI Symposium 2007). No measured shift was compared for Th.", "limits": "There is no silicon channel, gate metal or fixed charge, and the layer was put at the interface by hand. The potentials have no explicit long-range electrostatics. PET-MAD's energies favour large dipoles more than r²SCAN's do, so it probably exaggerates differences between layers. The slab's free faces can set its gap. The melt's height is fixed by an assumed volume for each oxide, which the added thickness mostly repeats.", "note": "This is one small glass. Its step scatters from glass to glass by 0.6 to 1.2 V, depending on the layer, so only the mean of many is a prediction. A state's shares are as the DFT code divides it among the atoms, and another division would give other shares.", "zero_of_the_shifts": "The blank only adds HfO₂ to HfO₂, which should shift nothing, yet its vacuum step lies 0.26 ± 0.05 V from that of the stack with no layer, for an unknown cause. So the zero of these shifts is unsure by about that much, and those from the blank were mostly more negative than the measured ones.", "threshold_shift_of_all_cells_V": {"mean": -0.555, "standard_error": 0.072, "cells": 128, "mean_from_the_stack_with_no_layer": -0.291}, "r2SCAN": {"vacuum_step_hafnia_less_silica_eV": -1.143, "slab_gap_eV": 4.285, "highest_filled_state_shares": {"O": 0.95, "Si": 0.0, "Hf": 0.04, "Sr": 0.0, "Th": 0.02}, "lowest_empty_state_shares": {"O": 0.26, "Si": 0.03, "Hf": 0.01, "Sr": 0.0, "Th": 0.7}, "threshold_shift_V": -0.517, "largest_force_left_eV_per_angstrom": 0.097, "dopants": {"Sr": {"effective_coordination_number": 6.1, "oxygen_bond_angstrom": 2.523, "share_of_its_oxygens_on_Si": 0.77, "share_of_its_oxygens_on_Hf": 0.46}, "Th": {"effective_coordination_number": 5.14, "oxygen_bond_angstrom": 2.329, "share_of_its_oxygens_on_Si": 0.56, "share_of_its_oxygens_on_Hf": 0.59}}, "Si_O_Si_bridges": 37, "oxygens_on_one_Si": 22, "O_O_bonds": 0}, "structure_from_the_learned_potentials": {"cell_angstrom": [10.5, 10.5, 30.0], "elements": "O O O O O O Si O O O O Si O Si O O O O O O Si Si O O O Si O O Si Si O O Si O O O Si Si O O O Si O Si O Si O O O O O Si Si Si O O Si Si O Si O Si O Si O O O Si O O O Si O Hf Hf O O Hf O Hf Hf O O Hf O O Hf O O O O O Hf Hf Hf O O O O O O Hf O Hf O O O Hf O Hf O Hf Hf Hf O O Hf O O O O O O Hf O O O O O O O O Hf O O O Hf Hf O O Hf Hf O O Sr O O Th Th O O O Th Th Th O O O Th O O Sr O O O O", "tags": "0111001010010010101010111001010000101100101101000110011100100100110111011222112211222222211111112221222212221112211111212111122211211221212221111111111111111111111111", "positions_angstrom": [[5.513, 0.102, 5.764], [9.541, 1.075, 10.239], [9.799, 6.283, 12.404], [6.598, 7.13, 10.36], [1.048, 9.253, 6.528], [4.401, 6.578, 8.652], [4.374, 3.505, 9.946], [0.268, 1.223, 5.723], [8.779, 6.945, 14.854], [9.171, 1.807, 7.709], [7.974, 6.078, 5.595], [9.611, 4.444, 17.076], [6.774, 4.021, 6.573], [9.333, 6.546, 8.336], [6.589, 1.613, 12.407], [2.059, 8.61, 8.841], [10.098, 8.974, 10.262], [5.366, 3.629, 8.655], [0.043, 5.044, 15.87], [2.837, 3.448, 9.214], [5.25, 7.612, 9.592], [8.251, 4.642, 6.373], [1.956, 8.231, 15.454], [4.666, 4.499, 11.222], [0.522, 1.241, 13.266], [6.03, 10.327, 8.778], [4.247, 4.987, 6.61], [6.411, 0.099, 10.323], [10.263, 1.562, 8.862], [1.208, 8.784, 10.256], [8.074, 7.434, 7.782], [4.642, 2.486, 6.356], [9.298, 1.867, 6.089], [9.106, 3.44, 5.651], [7.344, 9.085, 14.965], [2.879, 0.58, 6.263], [5.524, 1.011, 11.39], [3.535, 9.246, 11.758], [4.71, 0.629, 8.237], [7.489, 8.835, 5.668], [1.843, 2.699, 11.612], [4.408, 0.924, 6.647], [3.184, 8.383, 13.048], [1.247, 2.684, 13.152], [7.22, 0.104, 7.724], [3.313, 7.988, 14.602], [5.75, 8.758, 8.541], [9.016, 5.047, 7.763], [2.831, 7.26, 6.707], [7.141, 1.541, 16.766], [9.736, 9.784, 15.788], [1.318, 0.357, 6.643], [1.547, 7.996, 7.434], [1.557, 3.476, 10.218], [3.846, 6.428, 14.644], [1.122, 4.924, 10.753], [7.268, 7.373, 6.348], [4.265, 6.544, 7.03], [10.335, 3.616, 13.176], [5.257, 3.793, 7.042], [1.049, 0.831, 8.18], [7.239, 7.465, 14.719], [5.643, 7.14, 6.388], [7.098, 10.354, 6.113], [4.609, 2.022, 10.583], [2.167, 9.812, 11.091], [0.276, 7.023, 7.716], [8.734, 9.937, 14.564], [4.548, 10.465, 12.209], [0.316, 3.017, 9.332], [8.124, 0.929, 5.451], [0.26, 6.183, 11.093], [4.717, 2.82, 17.71], [0.408, 1.911, 24.118], [0.409, 7.166, 24.117], [5.661, 3.064, 24.54], [4.378, 8.955, 15.359], [7.43, 2.513, 20.602], [9.162, 8.316, 24.541], [9.16, 9.751, 23.013], [1.169, 2.623, 19.004], [7.88, 0.866, 19.708], [2.154, 8.314, 24.543], [7.408, 7.167, 24.122], [7.408, 0.662, 22.532], [3.908, 0.662, 22.53], [2.159, 4.5, 23.02], [5.659, 8.315, 24.549], [9.159, 5.873, 24.49], [0.737, 9.491, 18.097], [5.935, 4.529, 20.85], [5.499, 2.102, 20.483], [4.095, 0.634, 20.394], [4.491, 6.203, 16.746], [6.513, 3.383, 16.93], [9.255, 9.481, 20.92], [7.412, 3.388, 22.725], [3.909, 5.913, 22.535], [0.412, 5.904, 22.537], [6.253, 6.559, 15.589], [0.41, 3.379, 22.728], [3.908, 7.164, 24.121], [5.656, 0.624, 24.487], [2.158, 9.749, 23.012], [0.992, 4.364, 19.938], [0.409, 8.628, 22.718], [2.161, 5.871, 24.491], [5.66, 4.504, 23.016], [6.076, 7.283, 19.94], [4.517, 3.775, 19.474], [6.787, 7.239, 13.138], [5.658, 9.752, 23.017], [9.162, 4.502, 23.019], [3.249, 3.012, 16.054], [5.602, 9.731, 20.872], [8.306, 0.991, 14.402], [10.366, 5.914, 20.241], [3.791, 1.116, 15.638], [2.157, 3.061, 24.548], [8.084, 9.14, 18.273], [3.909, 3.387, 22.731], [10.011, 3.013, 17.719], [0.184, 1.047, 19.568], [7.256, 5.591, 19.73], [7.539, 4.467, 13.403], [9.158, 0.621, 24.485], [3.91, 8.635, 22.732], [0.408, 0.655, 22.533], [8.823, 4.425, 20.858], [3.917, 10.216, 18.689], [7.408, 5.914, 22.537], [8.597, 7.058, 20.204], [7.476, 8.898, 20.106], [9.159, 3.063, 24.545], [5.657, 5.873, 24.49], [3.516, 5.429, 19.841], [7.409, 1.918, 24.114], [0.582, 9.533, 20.07], [7.408, 8.636, 22.73], [2.157, 0.619, 24.484], [3.908, 1.914, 24.116], [9.272, 5.055, 14.201], [3.014, 2.383, 19.926], [8.993, 9.554, 12.97], [10.443, 7.577, 16.666], [9.469, 5.587, 18.264], [5.793, 5.259, 18.074], [2.795, 10.055, 16.832], [9.03, 1.566, 12.347], [1.345, 7.357, 11.048], [2.318, 3.182, 14.235], [2.417, 9.794, 20.882], [8.306, 8.024, 11.415], [8.957, 0.61, 17.717], [5.471, 5.126, 13.321], [1.113, 7.478, 19.997], [8.254, 4.278, 16.134], [9.503, 6.407, 9.96], [3.784, 7.505, 20.122], [1.981, 1.998, 17.274], [3.741, 7.613, 17.89], [5.778, 0.493, 14.65], [3.132, 4.837, 16.943], [7.36, 3.52, 18.866], [5.237, 3.827, 15.253], [4.315, 8.286, 10.725]]}, "structure_after_r2SCAN": {"cell_angstrom": [10.5, 10.5, 30.0], "elements": "O O O O O O Si O O O O Si O Si O O O O O O Si Si O O O Si O O Si Si O O Si O O O Si Si O O O Si O Si O Si O O O O O Si Si Si O O Si Si O Si O Si O Si O O O Si O O O Si O Hf Hf O O Hf O Hf Hf O O Hf O O Hf O O O O O Hf Hf Hf O O O O O O Hf O Hf O O O Hf O Hf O Hf Hf Hf O O Hf O O O O O O Hf O O O O O O O O Hf O O O Hf Hf O O Hf Hf O O Sr O O Th Th O O O Th Th Th O O O Th O O Sr O O O O", "tags": "0111001010010010101010111001010000101100101101000110011100100100110111011222112211222222211111112221222212221112211111212111122211211221212221111111111111111111111111", "positions_angstrom": [[5.513, 0.102, 5.764], [9.521, 1.1, 10.229], [9.795, 6.316, 12.36], [6.54, 7.071, 10.335], [1.048, 9.253, 6.528], [4.401, 6.578, 8.652], [4.354, 3.491, 9.919], [0.268, 1.223, 5.723], [8.759, 6.94, 14.776], [9.171, 1.807, 7.709], [7.974, 6.078, 5.595], [9.539, 4.443, 16.866], [6.774, 4.021, 6.573], [9.333, 6.546, 8.336], [6.526, 1.624, 12.4], [2.059, 8.61, 8.841], [10.07, 8.992, 10.099], [5.366, 3.629, 8.655], [0.024, 5.05, 15.712], [2.837, 3.448, 9.214], [5.226, 7.616, 9.579], [8.251, 4.642, 6.373], [1.909, 8.14, 15.301], [4.636, 4.507, 11.154], [0.449, 1.266, 13.204], [6.03, 10.327, 8.778], [4.247, 4.987, 6.61], [6.406, 0.083, 10.329], [10.263, 1.562, 8.862], [1.167, 8.818, 10.209], [8.074, 7.434, 7.782], [4.642, 2.486, 6.356], [9.298, 1.867, 6.089], [9.106, 3.44, 5.651], [7.363, 9.092, 14.852], [2.879, 0.58, 6.263], [5.485, 1.0, 11.377], [3.473, 9.274, 11.689], [4.71, 0.629, 8.237], [7.489, 8.835, 5.668], [1.837, 2.672, 11.54], [4.408, 0.924, 6.647], [3.092, 8.346, 12.917], [1.216, 2.675, 13.063], [7.22, 0.104, 7.724], [3.264, 7.92, 14.449], [5.75, 8.758, 8.541], [9.016, 5.047, 7.763], [2.831, 7.26, 6.707], [7.07, 1.531, 16.57], [9.802, 9.755, 15.582], [1.318, 0.357, 6.643], [1.547, 7.996, 7.434], [1.542, 3.486, 10.181], [3.81, 6.366, 14.481], [1.138, 4.949, 10.716], [7.268, 7.373, 6.348], [4.265, 6.544, 7.03], [10.341, 3.649, 13.03], [5.257, 3.793, 7.042], [1.049, 0.831, 8.18], [7.238, 7.472, 14.616], [5.643, 7.14, 6.388], [7.098, 10.354, 6.113], [4.596, 2.009, 10.55], [2.109, 9.864, 11.04], [0.276, 7.023, 7.716], [8.753, 9.934, 14.411], [4.504, 10.458, 12.175], [0.304, 3.038, 9.288], [8.124, 0.929, 5.451], [0.261, 6.198, 11.064], [4.705, 2.773, 17.511], [0.374, 1.985, 23.823], [0.375, 7.24, 23.821], [5.627, 3.138, 24.245], [4.339, 8.885, 15.188], [7.378, 2.515, 20.336], [9.128, 8.389, 24.246], [9.125, 9.825, 22.717], [1.124, 2.641, 18.748], [7.778, 0.852, 19.418], [2.12, 8.387, 24.247], [7.374, 7.241, 23.826], [7.374, 0.735, 22.237], [3.874, 0.735, 22.234], [2.125, 4.574, 22.724], [5.625, 8.389, 24.254], [9.125, 5.947, 24.195], [0.708, 9.544, 17.869], [5.911, 4.573, 20.57], [5.45, 2.162, 20.215], [4.055, 0.701, 20.095], [4.431, 6.217, 16.577], [6.479, 3.372, 16.732], [9.208, 9.536, 20.641], [7.378, 3.462, 22.43], [3.875, 5.987, 22.239], [0.378, 5.978, 22.242], [6.224, 6.57, 15.452], [0.376, 3.452, 22.432], [3.874, 7.238, 23.826], [5.622, 0.697, 24.191], [2.124, 9.822, 22.716], [0.93, 4.433, 19.571], [0.374, 8.702, 22.423], [2.127, 5.945, 24.196], [5.626, 4.578, 22.72], [6.055, 7.334, 19.606], [4.454, 3.858, 19.221], [6.826, 7.244, 13.032], [5.624, 9.826, 22.722], [9.128, 4.576, 22.723], [3.25, 2.972, 15.887], [5.549, 9.777, 20.589], [8.327, 0.992, 14.336], [10.333, 5.968, 19.988], [3.737, 1.089, 15.414], [2.123, 3.134, 24.252], [8.082, 9.142, 17.981], [3.875, 3.46, 22.435], [9.958, 3.002, 17.468], [0.113, 1.086, 19.32], [7.254, 5.631, 19.459], [7.594, 4.39, 13.196], [9.124, 0.695, 24.19], [3.876, 8.709, 22.437], [0.374, 0.728, 22.238], [8.81, 4.497, 20.604], [3.878, 10.231, 18.43], [7.374, 5.988, 22.242], [8.576, 7.115, 19.935], [7.435, 8.952, 19.803], [9.125, 3.137, 24.25], [5.623, 5.947, 24.194], [3.46, 5.488, 19.652], [7.375, 1.991, 23.819], [0.537, 9.581, 19.833], [7.374, 8.709, 22.435], [2.123, 0.692, 24.188], [3.874, 1.987, 23.82], [9.263, 5.081, 14.049], [2.954, 2.44, 19.673], [8.94, 9.602, 12.811], [10.399, 7.562, 16.566], [9.317, 5.583, 18.038], [5.747, 5.23, 17.851], [2.715, 10.02, 16.602], [8.941, 1.726, 12.309], [1.299, 7.404, 11.02], [2.281, 3.202, 14.119], [2.378, 9.864, 20.606], [8.269, 8.081, 11.293], [8.936, 0.64, 17.46], [5.498, 5.109, 13.193], [1.075, 7.535, 19.728], [8.212, 4.258, 15.895], [9.494, 6.39, 9.945], [3.763, 7.579, 19.894], [1.925, 1.966, 17.046], [3.64, 7.618, 17.679], [5.775, 0.457, 14.604], [3.151, 4.785, 16.845], [7.376, 3.528, 18.622], [5.225, 3.784, 15.048], [4.275, 8.335, 10.659]]}, "run_times": ["melt and quench of 2 cells with the learned potential PET-MAD, 64 runs (166 atoms): 2,112 to 5,669 s each on 4 vCPUs (AMD EPYC, Intel Xeon).", "r²SCAN relaxation, 128 runs (166 atoms): 172 to 1,540 s each on 16 vCPUs (AMD EPYC, Intel Xeon).", "HSE06 single point, 4 runs (166 atoms): 456 to 964 s each on 16 vCPUs (AMD EPYC, Intel Xeon)."]}